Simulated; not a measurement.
{"formula": "PS2", "space_group": "C2", "property": "band gap", "method": {"name": "HSE06, without phonons or spin–orbit coupling, but for the values that name the coupling", "program": "dft", "known_error": "In our tests on 150 semiconductors to which it gave 1 to 4 eV, HSE06 missed the measured gap by 0.3 eV on average, and was up to about 1 eV too narrow in ionic ones."}, "notes": ["HSE06's band edges were sought on its k-mesh, at points where the ground state's bands lie at or near their edges, and where its own levels pointed to a narrower gap. So a place that symmetry doesn't fix is usually taken from those bands, and is only rough.", "Coordinates of k are in the reciprocal axes of the conventional cell."], "values": {"band_gap_eV": 2.75, "gap_type": "indirect", "valence_top_at": "near k = (1, 0.25, 0)", "conduction_bottom_at": "zone-boundary point k = (1, 0, −0.5)", "least_direct_gap_eV": 3.06, "least_direct_gap_at": "zone-boundary point k = (1, 0, −0.5)", "band_gap_with_spin_orbit_eV": 2.75}, "structure": {"cell": {"a": 13.718, "b": 4.229, "c": 11.312, "beta": 122.64}, "sites": [["P", "4c", 0.1393, 0, 0.4524], ["P", "4c", 0.1833, 0.8452, 0.0498], ["S", "4c", 0.0302, 0.1299, 0.9337], ["S", "4c", 0.089, 0.2831, 0.5682], ["S", "4c", 0.1748, 0.6759, 0.8668], ["S", "4c", 0.2047, 0.3332, 0.3662]], "relaxed_in": "r²SCAN+rVV10", "starting_structure": "a calculated one from the Alexandria database"}, "ground_state": {"method": "r²SCAN+rVV10", "program": "dft", "energy_above_hull_meV_per_atom": 98, "band_gap_eV": 2.02, "magnetic_order": "none"}, "notes_on_the_results": {"notes": ["Spin–orbit coupling doesn't change the gap in r²SCAN on this structure, and so is taken not to change HSE06's."]}, "run_times": {"this_property": ["HSE06 single point with band energies (12 atoms, 36 k-points, bands at 4 k-points): 20 s on 16 vCPUs (AMD EPYC).", "r²SCAN single point, 2 runs (12 atoms): 8 s (36 k-points) and 15 s (144 k-points) on 4 vCPUs.", "r²SCAN single point with band energies (12 atoms, 36 k-points, bands at 88 k-points): 8 s on 16 vCPUs (AMD EPYC).", "r²SCAN single point with band energies (12 atoms, 36 k-points, bands at 25 k-points): 13 s on 4 vCPUs (AMD EPYC).", "r²SCAN+SOC single point with band energies (12 atoms, 36 k-points, with a search for the band edges over many further k-points): 22 s on 16 vCPUs (AMD EPYC).", "Together these used 16 vCPU-minutes.", "Of these, the runs added for a study of the band edges with spin–orbit coupling (methods run: r²SCAN, r²SCAN+SOC) used 10 vCPU-minutes.", "A calculation may also rest on runs that weren't added for it."]}}